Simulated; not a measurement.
{"material": "Pt(001) on PdCoO₂(01−12) (delafossite structure)", "family": "metal films on metallic oxides", "design": {"metal": "Pt(001)", "substrate": "PdCoO2(01-12)"}, "interface": "Pt(001) on PdCoO₂(01−12) (delafossite structure)", "metal_structure": "fcc", "model": "A clean film on a clean face, at 0 K. It is strained to a common cell with at least six of its atoms to a layer, and never to a smaller one or a multiple of that, even where the two lattices match, so it usually meets the face at many different sites. The work of adhesion is the work to part them, or twice the metal's surface energy if that is less. The contact angle follows from it by the Young–Dupré equation.", "method": "r²SCAN+rVV10 with PAW at 450 eV, in the DFT code. The learned potential PET-MAD searched for the face's reconstruction and the film's placing, and DFT relaxed the lowest that it found, with the ceramic's lower half held and the film's outer layers rigid. There is no dipole correction. Each material's crystal and surface energy, and an insulator's band edges, were calculated once beforehand, and aren't among this design's timed runs.", "check_against_measurements": {"summary": "No measurement of wetting was found for these crystals, so the values are unchecked. On insulating oxides and halides, the same method's changes were 0.73 J/m² off, against 0.84 for predicting none.", "properties": {}}, "known_limit": "There is no Hubbard U, and no spin unless the metal is a magnet, so the oxide's metal ions at the cut face may be poorly described.", "work_of_adhesion_J_per_m2": 2.34, "work_to_part_J_per_m2": 2.34, "work_to_part_before_sides_relax_J_per_m2": 2.6, "work_to_part_by_PET_MAD_J_per_m2": 1.67, "contact_angle_degrees": 94, "metal_surface_energy_J_per_m2": 2.5, "ceramic_surface_energy_mean_of_both_faces_J_per_m2": 1.72, "first_layer_above_highest_ceramic_atom_angstrom": 1.92, "first_layer_to_nearest_ceramic_atom": {"Pt–O": {"least_angstrom": 2.01, "mean_angstrom": 2.69}, "Pt–Co": {"least_angstrom": 2.56, "mean_angstrom": 3.14}, "Pt–Pd": {"least_angstrom": 2.61, "mean_angstrom": 3.06}}, "in_the_top_angstrom_of_a_cell_of_the_bare_face": "2 O, 1 Co and 1 Pd", "area_angstrom2": 69.0, "film_principal_strains": [0.0404, -0.0444], "angle_as_laid_between_film_shortest_in_plane_bond_and_face_shortest_repeat_degrees": 47.4, "k_mesh": [3, 3, 1], "crystals": ["PdCoO₂ is indexed in R-3m, with a = 2.814 Å, c = 17.721 Å, as DFT relaxed it. It started from the Materials Project's entry mp-18919, which PET-MAD relaxed first."], "structure_relaxed_by_PET_MAD": {"cell_angstrom": [[5.627, 6.126, 0.0], [-5.627, 6.126, 0.0], [0.0, 0.0, 27.001]], "elements": ["O", "O", "O", "O", "Co", "Co", "Co", "Co", "Pd", "Pd", "Pd", "Pd", "O", "O", "O", "O", "O", "O", "O", "O", "Co", "Co", "Co", "Co", "Pd", "Pd", "Pd", "Pd", "O", "O", "O", "O", "O", "O", "O", "O", "Co", "Co", "Co", "Co", "Pd", "Pd", "Pd", "Pd", "O", "O", "O", "O", "O", "O", "O", "O", "Co", "Co", "Co", "Co", "Pd", "Pd", "Pd", "Pd", "O", "O", "O", "O", "Pt", "Pt", "Pt", "Pt", "Pt", "Pt", "Pt", "Pt", "Pt", "Pt", "Pt", "Pt", "Pt", "Pt", "Pt", "Pt", "Pt", "Pt", "Pt", "Pt", "Pt", "Pt", "Pt", "Pt", "Pt", "Pt", "Pt", "Pt", "Pt", "Pt", "Pt", "Pt", "Pt", "Pt", "Pt", "Pt"], "positions_angstrom": [[2.814, 3.186, 5.5], [-0.0, 3.186, 5.5], [-0.0, 9.313, 5.5], [-2.814, 3.186, 5.5], [-1.407, 10.366, 6.032], [1.406, 4.24, 6.032], [1.406, 10.366, 6.032], [-1.407, 4.24, 6.032], [-2.814, 7.431, 6.061], [-0.001, 1.305, 6.061], [-0.001, 7.431, 6.061], [2.813, 7.431, 6.061], [2.813, 5.458, 6.496], [-0.0, 5.458, 6.496], [-0.0, 11.585, 6.496], [-2.814, 5.458, 6.496], [-1.407, 9.984, 7.834], [1.407, 3.857, 7.834], [1.407, 9.984, 7.834], [-1.407, 3.857, 7.834], [2.814, 5.002, 8.335], [-0.0, 5.002, 8.335], [-0.0, 11.128, 8.335], [-2.814, 5.002, 8.335], [-1.407, 8.062, 8.358], [1.406, 1.936, 8.358], [1.406, 8.062, 8.358], [-1.407, 1.936, 8.358], [-1.407, 6.143, 8.875], [-4.221, 6.143, 8.875], [1.407, 6.143, 8.875], [4.22, 6.143, 8.875], [2.814, 4.528, 10.174], [0.003, 4.528, 10.175], [0.001, 10.644, 10.173], [-2.81, 4.517, 10.173], [4.224, 5.655, 10.713], [1.407, 5.674, 10.715], [-4.218, 5.648, 10.702], [-1.408, 5.654, 10.715], [-2.8, 8.724, 10.689], [-0.007, 2.598, 10.69], [0.006, 8.724, 10.735], [2.814, 8.724, 10.736], [-2.813, 6.793, 11.228], [0.004, 0.666, 11.226], [-0.009, 6.802, 11.274], [2.825, 6.8, 11.272], [4.249, 5.166, 12.552], [1.407, 5.2, 12.53], [-4.214, 5.168, 12.54], [-1.427, 5.168, 12.557], [-2.833, 6.336, 13.072], [0.03, 0.208, 13.066], [-0.016, 6.287, 13.12], [2.832, 6.286, 13.112], [-1.422, 9.368, 13.102], [1.416, 3.275, 12.945], [1.413, 9.384, 13.164], [-1.378, 3.243, 13.107], [-1.45, 7.411, 13.638], [-4.214, 7.496, 13.514], [1.41, 7.406, 13.606], [4.265, 7.406, 13.623], [-0.279, 16.908, 15.318], [1.306, 14.635, 15.456], [-2.109, 18.914, 15.504], [-2.418, 15.204, 15.614], [-0.768, 12.755, 15.48], [-4.24, 17.173, 15.481], [1.415, 19.061, 15.55], [3.043, 16.851, 15.3], [-0.414, 21.32, 15.616], [-0.438, 19.272, 17.571], [1.409, 17.219, 17.48], [3.218, 15.129, 17.493], [-2.28, 17.222, 17.51], [-0.412, 15.142, 17.502], [1.403, 13.024, 17.523], [-4.226, 15.204, 17.576], [-2.378, 13.154, 17.578], [-0.552, 11.097, 17.501], [-0.469, 17.278, 19.539], [1.407, 15.236, 19.539], [-2.344, 19.32, 19.539], [-2.344, 15.236, 19.539], [-0.469, 13.194, 19.539], [-4.22, 17.278, 19.539], [1.407, 19.32, 19.539], [3.283, 17.278, 19.539], [-0.469, 21.362, 19.539], [-0.469, 19.32, 21.502], [1.407, 17.278, 21.502], [3.283, 15.236, 21.502], [-2.344, 17.278, 21.502], [-0.469, 15.236, 21.502], [1.407, 13.194, 21.502], [-4.22, 15.236, 21.502], [-2.344, 13.194, 21.502], [-0.469, 11.152, 21.502]]}, "structure_relaxed_by_DFT": {"cell_angstrom": [[5.627, 6.126, 0.0], [-5.627, 6.126, 0.0], [0.0, 0.0, 27.001]], "elements": ["O", "O", "O", "O", "Co", "Co", "Co", "Co", "Pd", "Pd", "Pd", "Pd", "O", "O", "O", "O", "O", "O", "O", "O", "Co", "Co", "Co", "Co", "Pd", "Pd", "Pd", "Pd", "O", "O", "O", "O", "O", "O", "O", "O", "Co", "Co", "Co", "Co", "Pd", "Pd", "Pd", "Pd", "O", "O", "O", "O", "O", "O", "O", "O", "Co", "Co", "Co", "Co", "Pd", "Pd", "Pd", "Pd", "O", "O", "O", "O", "Pt", "Pt", "Pt", "Pt", "Pt", "Pt", "Pt", "Pt", "Pt", "Pt", "Pt", "Pt", "Pt", "Pt", "Pt", "Pt", "Pt", "Pt", "Pt", "Pt", "Pt", "Pt", "Pt", "Pt", "Pt", "Pt", "Pt", "Pt", "Pt", "Pt", "Pt", "Pt", "Pt", "Pt", "Pt", "Pt"], "positions_angstrom": [[2.814, 3.186, 5.5], [-0.0, 3.186, 5.5], [-0.0, 9.313, 5.5], [-2.814, 3.186, 5.5], [-1.407, 10.366, 6.032], [1.406, 4.24, 6.032], [1.406, 10.366, 6.032], [-1.407, 4.24, 6.032], [-2.814, 7.431, 6.061], [-0.001, 1.305, 6.061], [-0.001, 7.431, 6.061], [2.813, 7.431, 6.061], [2.813, 5.458, 6.496], [-0.0, 5.458, 6.496], [-0.0, 11.585, 6.496], [-2.814, 5.458, 6.496], [-1.407, 9.984, 7.834], [1.407, 3.857, 7.834], [1.407, 9.984, 7.834], [-1.407, 3.857, 7.834], [2.814, 5.002, 8.335], [-0.0, 5.002, 8.335], [-0.0, 11.128, 8.335], [-2.814, 5.002, 8.335], [-1.407, 8.062, 8.358], [1.406, 1.936, 8.358], [1.406, 8.062, 8.358], [-1.407, 1.936, 8.358], [-1.407, 6.143, 8.875], [-4.221, 6.143, 8.875], [1.407, 6.143, 8.875], [4.22, 6.143, 8.875], [2.809, 4.52, 10.174], [0.005, 4.52, 10.174], [-0.004, 10.638, 10.168], [-2.81, 4.512, 10.168], [4.215, 5.653, 10.708], [1.407, 5.67, 10.723], [-4.22, 5.646, 10.686], [-1.401, 5.653, 10.708], [-2.805, 8.716, 10.676], [-0.009, 2.59, 10.676], [0.005, 8.715, 10.702], [2.809, 8.715, 10.702], [-2.806, 6.785, 11.2], [-0.008, 0.659, 11.2], [-0.003, 6.802, 11.246], [2.816, 6.802, 11.245], [4.234, 5.171, 12.541], [1.407, 5.197, 12.555], [-4.22, 5.16, 12.5], [-1.42, 5.171, 12.541], [-2.853, 6.335, 13.028], [0.04, 0.209, 13.028], [-0.029, 6.304, 13.117], [2.843, 6.304, 13.117], [-1.436, 9.364, 13.004], [1.407, 3.24, 12.914], [1.407, 9.375, 13.062], [-1.378, 3.238, 13.004], [-1.479, 7.45, 13.554], [-4.221, 7.479, 13.393], [1.407, 7.441, 13.559], [4.293, 7.45, 13.553], [-0.405, 17.592, 15.456], [1.407, 15.633, 15.517], [-2.264, 19.638, 15.478], [-2.358, 15.696, 15.474], [-0.545, 13.511, 15.476], [-4.218, 17.629, 15.413], [1.409, 19.695, 15.565], [3.222, 17.592, 15.455], [-0.45, 21.822, 15.474], [-0.45, 19.664, 17.511], [1.409, 17.614, 17.507], [3.297, 15.568, 17.477], [-2.344, 17.637, 17.478], [-0.476, 15.567, 17.477], [1.411, 13.532, 17.376], [-4.217, 15.599, 17.479], [-2.357, 13.537, 17.51], [-0.461, 11.511, 17.478], [-0.465, 17.602, 19.44], [1.411, 15.56, 19.44], [-2.341, 19.644, 19.44], [-2.341, 15.56, 19.44], [-0.465, 13.518, 19.44], [-4.216, 17.602, 19.44], [1.411, 19.644, 19.44], [3.287, 17.602, 19.44], [-0.465, 21.686, 19.44], [-0.465, 19.644, 21.403], [1.411, 17.602, 21.403], [3.287, 15.56, 21.403], [-2.341, 17.602, 21.403], [-0.465, 15.56, 21.403], [1.411, 13.518, 21.403], [-4.216, 15.56, 21.403], [-2.341, 13.518, 21.403], [-0.465, 11.476, 21.403]]}, "run_times": ["search of a film's placings with PET-MAD (100 atoms): 95 s on 16 vCPUs (AMD EPYC).", "r²SCAN+rVV10 relaxation of a slab, 5 runs (36 to 100 atoms): 28 to 885 s each on 16 vCPUs (AMD EPYC, Intel Xeon)."]}